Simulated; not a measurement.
{"formula": "Ca3WO6", "space_group": "R-3", "property": "point defect", "of": {"defect": "Li on Ca's site"}, "method": {"name": "HSE06 supercell at one k-point, with the atoms held where r²SCAN left them after a search in PBEsol, and corrected for its size", "program": "VASP 6.6.1, with our DFT code for the band gap and the permittivities, and pydefect 0.10.1 for the correction", "known_error": "Only two deep acceptors' levels were checked, which were 0.06 and 0.13 eV deeper than measured; it binds localised holes less deeply than our study in r²SCAN, by up to 2 eV in the widest gaps."}, "notes": ["Charges from +1 to −1 were calculated, in a supercell of 80 atoms whose images lie 11.0 Å apart. There, at one mean-value k-point, away from Γ, VASP relaxed ten defect structures with PBEsol, and then, with r²SCAN, the best at each charge that the defect held. A relaxation stops, often at its first step in the second functional, once it is predicted to gain under 4 meV more in the first or 8 meV in the second, and that gain is counted. One that runs out of steps may have up to 50 meV left. The size correction (after Kumagai and Oba) uses a static permittivity of 12.3 to 14.2 by axis.", "This Li has no valence electron left to give once the defect's charge is −1, so at +1 the further holes are on the host's atoms. Only the nearest neighbours are listed, so longer bonds may be left out.", "The remaining notes are on the crystal's structure and ground state.", "In a wide-gap oxide of Ti, V, Nb, Ta, Mo or W, the gap in r²SCAN is typically 0 to 15% below the measured edge of absorption, by our tests."], "caution": "Some of these results are doubtful; see the notes after them.", "structure": {"cell": {"a": 9.358, "c": 10.968}, "sites": [["Ca", "18f", 0.0415, 0.2697, 0.2057], ["W", "3a", 0, 0, 0], ["W", "3b", 0, 0, 0.5], ["O", "18f", 0.0261, 0.1773, 0.896], ["O", "18f", 0.0275, 0.1852, 0.4039]], "relaxed_in": "r²SCAN", "starting_structure": "a calculated one from the Alexandria database"}, "values": {"host_band_gap_eV": 4.88, "stable_charges": [1, 0, -1], "transition_levels": [{"charges": "+1/0", "above_valence_band_eV": 0.93, "below_conduction_band_eV": 3.94}, {"charges": "0/-1", "above_valence_band_eV": 1.21, "below_conduction_band_eV": 3.66}]}, "ground_state": {"method": "r²SCAN", "program": "our DFT code", "energy_above_hull_meV_per_atom": 0, "magnetic_order": "none"}, "notes_on_the_results": {"notes": ["VASP then ran HSE06 on four of the defect's structures and on the perfect cell, with the atoms held. Those are the states that were stable in r²SCAN or might become so, and the hybrid hasn't tested any other charge. The valence-band top is the perfect cell's highest level, moved by r²SCAN's step from its k-point to the true top, and the gap of 4.9 eV is HSE06's by our DFT code. These values leave out spin–orbit coupling, which narrows the ground state's gap by 0.07 eV.", "As the Fermi level rises through the gap, the defect's charge goes from +1 to 0, then −1. (+1/0) lies 0.93 eV above the valence-band top and 3.94 eV below the conduction-band bottom. (0/−1) lies 1.21 eV above the valence-band top and 3.66 eV below the conduction-band bottom.", "Counting from the valence-band top, the study from r²SCAN's energies, in the same gap, has (+1/0) unsettled at 0.20 eV; (0/−1) at 1.59 eV. That study's energy at a charge of 0 isn't plain r²SCAN's, whose self-interaction tends to spread a carrier. The trapped hole's energy is taken from its orbital, as calculated in the same structure without that carrier.", "At a charge of −1, it has 4 O at 2.00 to 2.46 Å, where Ca had 6 O at 2.29 to 2.44 Å (of which 2 O are now 2.69 to 3.23 Å away), and lies 0.5 Å off the site. At a charge of 0, with one unpaired electron and 89% of the atoms' spin on two O, it has 4 O at 1.94 to 2.46 Å, where Ca had 6 O at 2.29 to 2.44 Å (of which 2 O are now 2.71 to 3.58 Å away), and lies 0.6 Å off the site. At a charge of +1, it has 5 O at 2.05 to 2.41 Å, where Ca had 6 O at 2.29 to 2.44 Å (of which 1 O is now 3.03 Å away), and lies 0.3 Å off the site, and one O atom has moved 0.9 Å towards the defect's site, and two O have formed a bond of 1.51 Å.", "With self-interaction taken out, the study in r²SCAN traps a hole 1.59 eV from the valence-band top, at a charge of 0. Methods can differ by half an eV or more on such a carrier, even on one structure.", "In the study in r²SCAN, the last hole at a charge of +1 is bound hardly more deeply, if at all, than one that traps itself in the perfect crystal, which gains 0.87 eV with its self-interaction avoided. So it may belong or pass to the host, and that charge may not be stable. In such a compound of W, HSE06's gap may be too wide as well as too narrow, and the levels' depths err with it."]}, "run_times": {"this_property": ["Our DFT code, r²SCAN single point (20 atoms, 54 k-points): 12 s on 4 vCPUs (AMD EPYC).", "Our DFT code, HSE06 single point with band energies (20 atoms, 3×3×3 k-mesh, bands at 2 k-points): 48 s on 16 vCPUs (AMD EPYC).", "Our DFT code, r²SCAN single point with band energies (20 atoms, 81 k-points, bands at 4 k-points): 12 s on 4 vCPUs (AMD EPYC).", "Our DFT code, r²SCAN DFPT Γ-point phonons, permittivity and Born charges with their ground state (20 atoms, 54 k-points, further k-points of its own for the field's response): 42 s on 16 vCPUs (AMD EPYC).", "pydefect, finite-size charge corrections, 25 runs: 2 to 4 s each on 4 vCPUs (Intel Xeon), summing to 62 s.", "Its runs, timed or not, include those on the perfect crystal, and the semilocal search for the defect's structures."]}}